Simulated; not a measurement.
{"formula": "Ba(NH3)(BH4)2", "space_group": "Pnma", "property": "spin–orbit splittings at the band edges", "method": {"name": "r²SCAN with spin–orbit coupling", "program": "dft", "known_error": "In our tests on 11 semiconductors with no atom heavier than tellurium, r²SCAN's split-off energies were typically 5% under the measured ones (in Carrier and Wei, arXiv:cond-mat/0403409), while its gaps are usually too narrow, and its spin splittings have had only one test against measurement (Sakano et al., arXiv:1205.3005)."}, "notes": ["The bands, and so the gap, were made self-consistent with spin–orbit coupling, with no atom moved.", "The crystal has an inversion, which with time reversal keeps every level twofold, so no band's spins are split.", "Coordinates of k are in the reciprocal axes of the conventional cell.", "The remaining notes are on the crystal's structure and ground state.", "The gap in r²SCAN is typically 20 to 30% too narrow, by our tests."], "caution": "The crystal's structure or ground state is in some doubt; see the notes after the results.", "structure": {"cell": {"a": 12.733, "b": 5.007, "c": 9.178}, "sites": [["Ba", "4c", 0.1598, 0.25, 0.073], ["B", "4c", 0.228, 0.25, 0.3921], ["B", "4c", 0.4737, 0.25, 0.6603], ["N", "4c", 0.3813, 0.25, 0.0568], ["H", "4c", 0.1334, 0.25, 0.3718], ["H", "4c", 0.244, 0.25, 0.5233], ["H", "4c", 0.3921, 0.25, 0.7296], ["H", "4c", 0.4032, 0.25, 0.9504], ["H", "4c", 0.4503, 0.25, 0.5306], ["H", "8d", 0.0248, 0.0498, 0.8136], ["H", "8d", 0.0852, 0.5877, 0.6039], ["H", "8d", 0.2328, 0.5518, 0.835]], "relaxed_in": "r²SCAN", "starting_structure": "a measured one from the Crystallography Open Database"}, "values": {"r²SCAN_gap_without_the_coupling_eV": 6.34, "r²SCAN_gap_with_the_coupling_eV": 6.34, "valence_top_at": "near k = (0.25, 0.25, 0)", "conduction_bottom_at": "near k = (0.25, 0, 0)", "valence_spin_splitting_meV": 0, "valence_spin_splitting_coefficient_α_eV_Å": 0, "conduction_spin_splitting_meV": 0, "conduction_spin_splitting_coefficient_α_eV_Å": 0}, "ground_state": {"method": "r²SCAN", "program": "dft", "energy_above_hull_meV_per_atom": 0, "magnetic_order": "none"}, "notes_on_the_results": {"notes": ["Without the coupling, neither edge is a threefold level that lies clear of the other bands, so no split-off energy is given.", "The remaining notes are on the crystal's structure and ground state.", "Its volume ends 5% smaller than in the measured structure from which it began, which is beyond the usual error.", "The crystal's relaxation began in space group P2_12_12_1 with 60 atoms in the primitive cell, and ended within 0.03 Å of the higher symmetry of space group Pnma."]}, "run_times": {"this_property": ["r²SCAN+SOC single point with band energies (60 atoms, 16 k-points, with a search for the band edges over many further k-points): 47 s on 16 vCPUs (AMD EPYC)."]}}